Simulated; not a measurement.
{"material": "HfC on InGaAs₂(001)", "family": "semiconductors under one contact", "design": {"semiconductor": "InGaAs2", "face": "(001)", "contact": "HfC"}, "name": "HfC on InGaAs₂(001)", "semiconductor": "InGaAs2", "semiconductor_face": "(001)", "contact": "HfC", "contact_structure": "rock salt", "contact_space_group": "Fm-3m", "spin": "none, so any magnetic order is left out", "terminating_element": null, "segregated_element": null, "method": "Periodic cells of alternating semiconductor and contact, each with two interfaces and its own orientation of the contact, which takes the strain. The learned potential PET-MAD chose each cell's endings and arrangement. Our DFT code then relaxed all but the semiconductor's middle in r²SCAN (PAW, 480 eV). A barrier joins r²SCAN's Fermi level to the bulk's HSE06 band edges through the electrostatic potential in that middle, with spin–orbit coupling in the valence edge. It and the interface energy are means of the cell's two interfaces. The interface energy is against the bulk semiconductor and the strained contact, whose strain energy is the learned potential's, at the chemical potentials given, which are in the middle of any range that is left free, and against the pure element for any added atoms. That with no reservoir has each cell at the potentials that favour it least, of those that the two crystals allow with the difference between the two mixed elements held as given. A relaxation has settled once its forces are under 0.12 eV/Å and the next step promises under 0.03 eV, or once they are under 0.35 eV/Å and two steps have gained under 0.03 eV.", "check_against_measurements": {"summary": "The calculated electron barriers were compared with 84 published values, for cleanly laid metals and a few silicides on 16 semiconductors, and their difference between two semiconductors under one contact was 0.42 eV off (root mean square), or 0.38 eV without two partly finished cases. Diamond, SiC, GaN and ZnO were then set aside, as their barriers had been 0.6 to 1.2 eV off in separate checks of changing the contact, and on the other eleven it was 0.30 eV off, against 0.58 eV for predicting none, with barriers that were 0.16 eV too low on average, and nearly 0.4 eV on ZnS, ZnTe and CdTe. The difference between two contacts on one III–V crystal was worse than predicting none, and so was that between two nitrides or other such compounds on Si or Ge. On Ge, counting a later comparison, six of the seven contacts that were calculated under 0.35 eV measure 0.49 to 0.60. The ordered alloys, InAs, GaSb, AlSb, AlP, BP, BAs, BeTe, CdSe, the polar faces of CdS, compound contacts on any of these but Si and Ge, hole barriers, interface energies and the effect of changing the face are unchecked.", "properties": {"electron barrier": {"bar": "missed, with an error in a change of 0.42 eV, against a bar of 0.40 and 1.50 for predicting no change, once two partly finished cases are counted", "least_change_taken_as_resolved": "0.45 eV"}}, "failed": {"a barrier's change between two contacts on one III–V crystal": "an error in a change of 0.22 eV, against a bar of 0.40 and 0.17 for predicting no change", "a barrier's change between two nitrides or other such compounds on Si or Ge": "an error in a change of 0.36 eV, against a bar of 0.40 and 0.26 for predicting no change"}}, "notes": ["with one cell, the barrier is that of the arrangement found, and another search could give a different one", "arsenic's chemical potential is against its layers as r²SCAN relaxed them, which lie much further apart than in grey arsenic", "every interface is clean and at 0 K; the search lets the outer 3 to 4 Å of each crystal mix, which for a reactive metal can take up most or all of the contact, as that may be only 11 Å thick", "the search is short and can miss the lowest arrangement, and the barriers have no image lowering or band bending", "the k-mesh is shifted to leave out the zone's centre, so states at a band's very edge aren't sampled; a negative barrier means that the Fermi level lies in the band, and its size is rough", "VASP supplied the band edges' small steps from the k-mesh to the true extrema, and the spin–orbit shift", "the two mixed elements' chemical potentials differ as the energies of formation of InAs and GaAs do, or as nearly as the contact allows", "InGaAs₂ is an ordered crystal, which stands for the alloy with equal parts"], "caution": "Some of these results are doubtful; see the notes after them.", "electron_barrier_eV": -0.46, "hole_barrier_eV": 0.98, "hse06_band_gap_eV": 0.52, "interface_energy_J_per_m2": 0.6, "interface_energy_with_no_reservoir_J_per_m2": 1.73, "values_are": "means over the cells", "cells_without_a_result": 0, "barrier_standard_error_eV": 0.14, "barrier_standard_error_is": "from the 0.14 eV by which such a contact's cells usually scatter", "chemical_potentials_against_the_elements_eV": {"In": -0.36, "Ga": -0.49, "As": -0.36, "Hf": -1.14, "C": -1.14}, "cells": [{"contact_face": "(111)", "contact_strains_percent": [3.4, -0.5], "area_angstrom2": 86.3, "formula": "C45As46Ga20Hf54In21", "electron_barrier_eV": -0.46, "hole_barrier_eV": 0.98, "interface_energy_J_per_m2": 0.6, "k_mesh": [6, 2, 1], "largest_force_eV_per_angstrom": 0.069, "relaxation_settled": true, "thickest_mixed_layer_angstrom": 0.0, "contact_atoms": 99, "contact_atoms_over_3.6_angstrom_from_the_semiconductors": 73, "structure_from_the_learned_potential": {"lattice_angstrom": [[4.154, 4.154, 0.0], [-12.462, 8.308, 0.0], [6.139, -1.34, 40.982]], "species": ["Hf", "Hf", "Hf", "Hf", "Hf", "Hf", "Hf", "Hf", "Hf", "C", "C", "C", "C", "C", "C", "C", "C", "C", "Hf", "Hf", "Hf", "Hf", "Hf", "Hf", "Hf", "Hf", "Hf", "As", "As", "As", "As", "As", "In", "In", "In", "In", "In", "As", "As", "As", "As", "As", "Ga", "Ga", "Ga", "Ga", "Ga", "As", "As", "As", "As", "As", "In", "In", "In", "In", "In", "As", "As", "As", "As", "As", "Ga", "Ga", "Ga", "Ga", "Ga", "As", "As", "As", "As", "As", "In", "In", "In", "In", "In", "As", "As", "As", "As", "As", "Ga", "Ga", "Ga", "Ga", "Ga", "As", "As", "As", "As", "As", "In", "In", "In", "In", "In", "As", "As", "As", "As", "As", "Ga", "Ga", "Ga", "Ga", "In", "Ga", "As", "As", "As", "As", "As", "As", "Hf", "Hf", "Hf", "Hf", "Hf", "Hf", "Hf", "Hf", "Hf", "C", "C", "C", "C", "C", "C", "C", "C", "C", "Hf", "Hf", "Hf", "Hf", "Hf", "Hf", "Hf", "Hf", "Hf", "C", "C", "C", "C", "C", "C", "C", "C", "C", "Hf", "Hf", "Hf", "Hf", "Hf", "Hf", "Hf", "Hf", "Hf", "C", "C", "C", "C", "C", "C", "C", "C", "C", "Hf", "Hf", "Hf", "Hf", "Hf", "Hf", "Hf", "Hf", "Hf", "C", "C", "C", "C", "C", "C", "C", "C", "C"], "cartesian_positions_angstrom": [[-8.845, 6.234, -16.526], [-3.295, 4.865, -16.526], [-0.078, 5.773, -16.52], [-7.92, 9.478, -16.519], [-5.602, 7.169, -16.524], [-0.991, 2.54, -16.511], [-2.374, 8.089, -16.516], [-11.138, 8.554, -16.506], [2.242, 3.482, -16.498], [-1.495, 4.385, -15.13], [-6.083, 8.979, -15.126], [-9.336, 8.095, -15.086], [1.785, 5.295, -15.057], [-4.699, 3.475, -15.064], [-6.979, 5.775, -15.052], [-8.36, 11.309, -15.011], [0.854, 2.093, -15.002], [-3.755, 6.7, -15.009], [-7.471, 7.65, -13.99], [-2.83, 3.01, -13.986], [-5.157, 5.285, -13.958], [-6.479, 10.824, -13.929], [0.347, 3.975, -13.919], [-9.784, 9.928, -13.908], [-4.222, 8.552, -13.912], [-1.904, 6.235, -13.898], [-0.505, 0.654, -13.891], [-2.249, 8.252, -11.923], [-10.758, 8.413, -11.898], [-1.785, 4.23, -11.894], [-6.074, 8.367, -11.885], [2.058, 4.022, -11.877], [-2.029, 2.062, -10.319], [-6.227, 6.245, -10.289], [-6.251, 10.44, -10.259], [-2.053, 6.238, -10.189], [2.068, 2.072, -10.133], [-8.304, 6.264, -8.709], [0.061, 6.26, -8.692], [-4.168, 6.212, -8.684], [-8.285, 10.371, -8.638], [-0.037, 2.08, -8.633], [-8.29, 8.299, -7.269], [-4.145, 4.16, -7.278], [-4.154, 8.317, -7.322], [-0.008, -0.001, -7.264], [-0.0, 4.18, -7.292], [-10.378, 8.306, -5.935], [-6.236, 4.153, -5.95], [-6.211, 8.307, -5.937], [2.068, 4.151, -5.93], [-2.069, 4.163, -5.933], [-6.231, 10.385, -4.323], [-2.077, 6.231, -4.323], [-6.231, 6.231, -4.323], [-10.385, 10.385, -4.323], [-2.077, 2.077, -4.323], [-8.308, 6.231, -2.726], [0.0, 6.231, -2.726], [-4.154, 6.231, -2.726], [-8.308, 10.385, -2.726], [0.0, 2.077, -2.726], [-8.308, 8.308, -1.363], [-4.154, 4.154, -1.363], [-4.154, 8.308, -1.363], [0.0, 0.0, -1.363], [0.0, 4.154, -1.363], [-10.385, 8.308, 0.0], [-6.231, 4.154, 0.0], [-6.231, 8.308, 0.0], [2.077, 4.154, 0.0], [-2.077, 4.154, 0.0], [-6.231, 10.385, 1.597], [-2.077, 6.231, 1.597], [-6.231, 6.231, 1.597], [-10.385, 10.385, 1.597], [-2.077, 2.077, 1.597], [-8.308, 6.231, 3.195], [0.0, 6.231, 3.195], [-4.154, 6.231, 3.195], [-8.308, 10.385, 3.195], [0.0, 2.077, 3.195], [-8.308, 8.308, 4.557], [-4.154, 4.154, 4.557], [-4.154, 8.308, 4.557], [0.0, 0.0, 4.557], [0.0, 4.154, 4.557], [-10.408, 8.311, 5.977], [-6.222, 4.177, 5.947], [-6.231, 8.302, 5.899], [2.056, 4.18, 5.957], [-2.046, 4.095, 5.922], [-2.0, 6.188, 7.434], [-6.326, 6.279, 7.524], [-6.172, 10.335, 7.512], [1.952, 2.119, 7.551], [-2.039, 2.076, 7.591], [-4.111, 6.324, 8.904], [-8.351, 10.18, 8.948], [0.035, 6.316, 9.15], [-8.327, 6.186, 9.284], [-0.084, 1.986, 9.342], [-8.223, 12.188, 10.249], [-4.198, 4.333, 10.246], [-3.848, 8.174, 10.452], [-8.567, 8.299, 10.537], [0.504, 5.505, 11.608], [-0.518, 2.652, 11.741], [-6.022, 4.091, 11.937], [-10.592, 8.541, 11.943], [-2.538, 4.736, 11.986], [2.616, 3.584, 12.012], [-6.981, 9.387, 12.026], [-5.493, 7.317, 12.026], [-3.174, 6.752, 13.918], [-7.777, 11.344, 13.945], [1.439, 2.124, 13.947], [-4.108, 3.51, 13.973], [-8.719, 8.15, 13.988], [-6.389, 5.816, 14.039], [-1.785, 1.186, 14.043], [-0.91, 4.388, 14.046], [-5.502, 9.02, 14.146], [-1.343, 6.272, 15.114], [-9.177, 9.953, 15.116], [-4.559, 5.353, 15.123], [0.062, 0.725, 15.134], [0.985, 3.966, 15.147], [-10.095, 6.764, 15.165], [-3.608, 8.572, 15.165], [-2.272, 3.044, 15.168], [-6.877, 7.666, 15.203], [-10.576, 8.574, 16.581], [2.818, 3.491, 16.582], [-2.73, 4.883, 16.584], [-1.8, 8.1, 16.59], [0.508, 5.808, 16.589], [-0.406, 2.572, 16.599], [-8.247, 6.287, 16.614], [-7.35, 9.505, 16.619], [-5.015, 7.183, 16.622], [-8.716, 8.125, 17.868], [-5.483, 9.044, 17.867], [1.441, 2.122, 17.852], [-7.792, 11.356, 17.858], [-0.87, 4.426, 17.852], [-1.791, 1.193, 17.851], [-3.17, 6.736, 17.86], [-4.098, 3.503, 17.855], [-6.401, 5.809, 17.864], [0.054, 0.734, 19.213], [-9.181, 9.967, 19.218], [-2.251, 3.042, 19.21], [0.98, 3.967, 19.211], [-4.56, 5.345, 19.22], [-1.328, 6.27, 19.213], [-6.863, 7.661, 19.227], [-3.635, 8.585, 19.222], [-10.098, 6.736, 19.22], [-10.559, 8.584, 20.534], [-7.326, 9.508, 20.537], [-0.403, 2.584, 20.528], [2.828, 3.507, 20.531], [-2.71, 4.89, 20.531], [0.521, 5.814, 20.529], [-5.018, 7.199, 20.537], [-5.941, 3.968, 20.535], [-8.249, 6.276, 20.538], [-1.782, 1.206, 21.843], [1.448, 2.127, 21.847], [-4.093, 3.51, 21.844], [-0.858, 4.435, 21.846], [-6.399, 5.822, 21.855], [-3.167, 6.742, 21.848], [-8.708, 8.127, 21.853], [-5.472, 9.052, 21.857], [-7.783, 11.354, 21.847], [0.06, 0.741, 23.204], [-9.169, 9.97, 23.207], [-2.243, 3.046, 23.205], [0.981, 3.968, 23.203], [-4.555, 5.358, 23.207], [-1.322, 6.278, 23.205], [-6.863, 7.658, 23.217], [-3.635, 8.588, 23.214], [-10.088, 6.737, 23.214]]}, "structure_relaxed_in_r2scan": {"lattice_angstrom": [[4.154, 4.154, 0.0], [-12.462, 8.308, 0.0], [6.132, -1.285, 40.915]], "species": ["Hf", "Hf", "Hf", "Hf", "Hf", "Hf", "Hf", "Hf", "Hf", "C", "C", "C", "C", "C", "C", "C", "C", "C", "Hf", "Hf", "Hf", "Hf", "Hf", "Hf", "Hf", "Hf", "Hf", "As", "As", "As", "As", "As", "In", "In", "In", "In", "In", "As", "As", "As", "As", "As", "Ga", "Ga", "Ga", "Ga", "Ga", "As", "As", "As", "As", "As", "In", "In", "In", "In", "In", "As", "As", "As", "As", "As", "Ga", "Ga", "Ga", "Ga", "Ga", "As", "As", "As", "As", "As", "In", "In", "In", "In", "In", "As", "As", "As", "As", "As", "Ga", "Ga", "Ga", "Ga", "Ga", "As", "As", "As", "As", "As", "In", "In", "In", "In", "In", "As", "As", "As", "As", "As", "Ga", "Ga", "Ga", "Ga", "In", "Ga", "As", "As", "As", "As", "As", "As", "Hf", "Hf", "Hf", "Hf", "Hf", "Hf", "Hf", "Hf", "Hf", "C", "C", "C", "C", "C", "C", "C", "C", "C", "Hf", "Hf", "Hf", "Hf", "Hf", "Hf", "Hf", "Hf", "Hf", "C", "C", "C", "C", "C", "C", "C", "C", "C", "Hf", "Hf", "Hf", "Hf", "Hf", "Hf", "Hf", "Hf", "Hf", "C", "C", "C", "C", "C", "C", "C", "C", "C", "Hf", "Hf", "Hf", "Hf", "Hf", "Hf", "Hf", "Hf", "Hf", "C", "C", "C", "C", "C", "C", "C", "C", "C"], "cartesian_positions_angstrom": [[-8.834, 6.219, -16.497], [-3.274, 4.838, -16.497], [-0.06, 5.755, -16.495], [-7.898, 9.449, -16.496], [-5.597, 7.151, -16.497], [-0.984, 2.532, -16.496], [-2.364, 8.065, -16.489], [-11.131, 8.524, -16.486], [2.25, 3.454, -16.482], [-1.49, 4.357, -15.096], [-6.085, 8.956, -15.085], [-9.324, 8.068, -15.052], [1.789, 5.27, -15.036], [-4.674, 3.469, -15.018], [-6.952, 5.76, -15.017], [-8.34, 11.314, -14.963], [0.898, 2.084, -14.965], [-3.722, 6.696, -14.954], [-7.45, 7.636, -13.96], [-2.794, 2.997, -13.953], [-5.146, 5.271, -13.924], [-6.457, 10.808, -13.898], [0.37, 3.963, -13.908], [-9.76, 9.897, -13.888], [-4.209, 8.554, -13.893], [-1.866, 6.212, -13.875], [-0.51, 0.664, -13.881], [-2.255, 8.234, -11.88], [-10.824, 8.424, -11.87], [-1.692, 4.219, -11.86], [-6.05, 8.357, -11.848], [2.078, 3.994, -11.843], [-2.088, 2.054, -10.348], [-6.251, 6.234, -10.302], [-6.254, 10.453, -10.286], [-2.068, 6.215, -10.185], [2.082, 2.047, -10.123], [-8.32, 6.264, -8.686], [0.037, 6.256, -8.651], [-4.185, 6.204, -8.663], [-8.272, 10.365, -8.607], [-0.058, 2.073, -8.641], [-8.29, 8.297, -7.26], [-4.153, 4.156, -7.265], [-4.163, 8.312, -7.327], [-0.013, 0.003, -7.271], [-0.011, 4.161, -7.297], [-10.385, 8.308, -5.923], [-6.248, 4.154, -5.934], [-6.214, 8.306, -5.92], [2.064, 4.15, -5.92], [-2.075, 4.161, -5.917], [-6.231, 10.385, -4.323], [-2.077, 6.231, -4.323], [-6.231, 6.231, -4.323], [-10.385, 10.385, -4.323], [-2.077, 2.077, -4.323], [-8.308, 6.231, -2.726], [0.0, 6.231, -2.726], [-4.154, 6.231, -2.726], [-8.308, 10.385, -2.726], [0.0, 2.077, -2.726], [-8.308, 8.308, -1.363], [-4.154, 4.154, -1.363], [-4.154, 8.308, -1.363], [0.0, 0.0, -1.363], [0.0, 4.154, -1.363], [-10.385, 8.308, 0.0], [-6.231, 4.154, 0.0], [-6.231, 8.308, 0.0], [2.077, 4.154, 0.0], [-2.077, 4.154, 0.0], [-6.231, 10.385, 1.597], [-2.077, 6.231, 1.597], [-6.231, 6.231, 1.597], [-10.385, 10.385, 1.597], [-2.077, 2.077, 1.597], [-8.308, 6.231, 3.195], [0.0, 6.231, 3.195], [-4.154, 6.231, 3.195], [-8.308, 10.385, 3.195], [0.0, 2.077, 3.195], [-8.308, 8.308, 4.557], [-4.154, 4.154, 4.557], [-4.154, 8.308, 4.557], [0.0, 0.0, 4.557], [0.0, 4.154, 4.557], [-10.411, 8.308, 5.957], [-6.223, 4.17, 5.919], [-6.232, 8.303, 5.884], [2.057, 4.177, 5.94], [-2.048, 4.085, 5.906], [-2.001, 6.181, 7.426], [-6.345, 6.266, 7.513], [-6.189, 10.334, 7.52], [1.962, 2.113, 7.553], [-2.045, 2.068, 7.61], [-4.125, 6.34, 8.856], [-8.354, 10.128, 8.953], [0.016, 6.346, 9.138], [-8.33, 6.195, 9.267], [-0.066, 1.992, 9.327], [-8.204, 12.169, 10.222], [-4.202, 4.368, 10.237], [-3.862, 8.179, 10.429], [-8.492, 8.261, 10.638], [0.496, 5.57, 11.607], [-0.425, 2.66, 11.761], [-6.042, 4.134, 11.882], [-10.592, 8.585, 11.914], [-2.567, 4.782, 11.981], [2.58, 3.644, 11.947], [-6.963, 9.534, 12.007], [-5.367, 7.311, 12.069], [-3.154, 6.775, 13.894], [-7.767, 11.4, 13.93], [1.468, 2.159, 13.934], [-4.071, 3.539, 13.944], [-8.69, 8.184, 13.948], [-6.384, 5.836, 14.005], [-1.776, 1.222, 13.991], [-0.878, 4.443, 13.998], [-5.466, 9.07, 14.102], [-1.324, 6.304, 15.104], [-9.154, 9.987, 15.093], [-4.554, 5.382, 15.107], [0.07, 0.778, 15.116], [1.007, 3.997, 15.119], [-10.088, 6.809, 15.129], [-3.596, 8.6, 15.142], [-2.254, 3.084, 15.126], [-6.846, 7.715, 15.16], [-10.556, 8.612, 16.563], [2.833, 3.539, 16.574], [-2.706, 4.921, 16.568], [-1.779, 8.137, 16.564], [0.517, 5.845, 16.578], [-0.392, 2.605, 16.579], [-8.237, 6.314, 16.597], [-7.331, 9.543, 16.59], [-4.998, 7.216, 16.593], [-8.697, 8.163, 17.827], [-5.465, 9.084, 17.833], [1.456, 2.161, 17.817], [-7.774, 11.396, 17.822], [-0.855, 4.467, 17.822], [-1.774, 1.231, 17.82], [-3.157, 6.769, 17.83], [-4.081, 3.538, 17.822], [-6.389, 5.849, 17.828], [0.068, 0.77, 19.193], [-9.168, 10.002, 19.195], [-2.242, 3.078, 19.191], [0.989, 4.002, 19.194], [-4.547, 5.382, 19.194], [-1.319, 6.308, 19.192], [-6.854, 7.693, 19.202], [-3.624, 8.614, 19.199], [-10.089, 6.771, 19.198], [-10.546, 8.621, 20.496], [-7.314, 9.546, 20.5], [-0.39, 2.624, 20.496], [2.843, 3.547, 20.495], [-2.698, 4.927, 20.498], [0.538, 5.851, 20.495], [-5.007, 7.238, 20.502], [-5.928, 4.005, 20.498], [-8.236, 6.315, 20.503], [-1.775, 1.238, 21.812], [1.456, 2.16, 21.817], [-4.084, 3.546, 21.81], [-0.851, 4.471, 21.815], [-6.392, 5.85, 21.818], [-3.16, 6.773, 21.818], [-8.7, 8.162, 21.818], [-5.467, 9.082, 21.819], [-7.775, 11.392, 21.811], [0.07, 0.782, 23.172], [-9.161, 10.007, 23.163], [-2.232, 3.081, 23.177], [0.994, 4.009, 23.174], [-4.546, 5.399, 23.17], [-1.312, 6.315, 23.163], [-6.852, 7.701, 23.181], [-3.622, 8.627, 23.179], [-10.075, 6.775, 23.175]]}}], "notes_on_the_results": {"notes": ["in cell 1 the two interfaces together are rich in the semiconductor's anions, as the search could choose among a face's endings and add atoms; a real contact with fewer to draw on could have another barrier", "at electron barriers under 0.17 eV the Fermi level is inside r²SCAN's own conduction band, whose electrons may hold the barrier up", "the search could add or remove atoms at the chemical potentials given, as if from a reservoir, and the interface energy includes what that gained; had the two crystals been their only source, with pure elements left over or the alloy's proportions shifted, the same cells would give 1.73 J/m², or less if those elements reacted in turn", "along (001) this ordered alloy is a stack of pure planes, and the search tried only three of each face's four endings, so which parent compound's layer meets the contact, and a surplus of up to a plane, may come from that limit or from only a slight preference", "the calculated gap is 0.2 to 0.4 eV narrower than the measured one"]}, "run_times": ["structure search with the learned potential PET-MAD, 6 runs (95 to 186 atoms): 380 to 1,075 s each on 16 vCPUs (AMD EPYC, Intel Xeon).", "r²SCAN relaxation in our DFT code (186 atoms): 877 s on 16 vCPUs (AMD EPYC).", "r²SCAN single point in our DFT code (186 atoms): 1,042 s on 60 vCPUs (Intel Xeon)."]}